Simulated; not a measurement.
{"formula": "GaAl3P4", "space_group": "P-43m", "property": "point defect", "of": {"defect": "P vacancy"}, "method": {"name": "r²SCAN supercell at one k-point, searched from several starting structures in PBEsol, corrected for its size, and set against HSE06's band edges, with the energies of the states that are stable or nearly so from a larger supercell of 96 atoms", "program": "VASP 6.6.1, with our DFT code for the band edges and the permittivity, and pydefect 0.10.1 for the correction", "known_error": "Seven anion vacancies' levels were 0.6 eV from measured ones on average; formation energies were 0.5 eV off for Schottky and Frenkel pairs, nearly all in halides, and a like calculation of neutral oxygen vacancies was 0.8 eV off; those tests had no larger supercell."}, "notes": ["The remaining notes are on the crystal's structure and ground state.", "The gap in r²SCAN is typically 20 to 30% too narrow, by our tests."], "values": {"host_band_gap_eV": 2.31, "stable_charges": [3, 1, 0, -1], "further_charges_may_be_stable": true, "transition_levels": [{"charges": "+3/+1", "above_valence_band_eV": 0.4, "below_conduction_band_eV": 1.91}, {"charges": "+1/0", "above_valence_band_eV": 1.55, "below_conduction_band_eV": 0.77}, {"charges": "0/-1", "above_valence_band_eV": 1.62, "below_conduction_band_eV": 0.69}], "formation_energy_with_fermi_level_at_valence_band_top_eV": {"+3": 1.13, "+2": 1.55, "+1": 1.93, "0": 3.48, "-1": 5.1, "-2": 7.66, "-3": 10.5}, "formation_energy_with_fermi_level_in_mid_gap_eV": 3.09, "growth_for_these_energies": {"favours_the_defect": "most", "chemical_potentials_from_elements_at_0_K_eV": {"P": -1.05}, "in_equilibrium_with": ["elemental Ga", "solid AlP from the Materials Project"]}, "opposite_growth": {"chemical_potentials_from_elements_at_0_K_eV": {"P": 0.0}, "in_equilibrium_with": ["elemental P"], "adds_to_formation_energy_eV": 1.05}, "unpaired_electrons": {"+3": 0, "+1": 0, "0": 1, "-1": 0}, "capture_of_a_carrier": {"charge_before": 0, "captures": "hole", "zero_phonon_line_eV": 1.55, "relaxation_energy_eV": 0.57, "mean_phonon_energy_meV": 25, "huang_rhys_factor": 22.7, "classical_barrier_to_nonradiative_capture_eV": 0.43, "emission_peak_if_radiative_eV": 0.98, "emission_width_at_300_K_eV": 0.42}}, "structure": {"cell": {"a": 5.474}, "sites": [["Ga", "1a", 0, 0, 0], ["Al", "3c", 0, 0.5, 0.5], ["P", "4e", 0.2502, 0.2502, 0.2502]], "relaxed_in": "r²SCAN", "starting_structure": "an ordered model of a disordered alloy, made by putting other elements into a structure from the Materials Project or the Crystallography Open Database and relaxing it with the learned potential PET-OMat"}, "ground_state": {"method": "r²SCAN", "program": "our DFT code", "energy_above_hull_meV_per_atom": 3, "magnetic_order": "none"}, "notes_on_the_results": {"notes": ["Charges from +3 to −3 were calculated, in a supercell of 48 atoms whose images lie 9.5 Å apart. There, at one mean-value k-point, away from Γ, VASP relaxed 19 defect structures with PBEsol, and then, with r²SCAN, the best at each charge that the defect held. A relaxation stops, often at its first step in the second functional, once it is predicted to gain under 4 meV more in the first or 8 meV in the second, and that gain is counted. One that runs out of steps may have up to 50 meV left. The size correction (after Kumagai and Oba) uses a static permittivity of 10.0.", "Aligned by the mean electrostatic potential, HSE06's valence-band top lies 0.30 eV below r²SCAN's, and its conduction-band bottom 0.07 eV above r²SCAN's, whose gap is 1.94 eV with the supercell's settings. Unless it is said below, a deep level stays put while those edges move, so its depth changes by that edge's shift.", "With r²SCAN, VASP also relaxed the states that are stable or nearly so in a larger supercell, of 96 atoms whose images lie 13.4 Å apart, and corrected them likewise. That changed their energies by −0.02 eV at +3, −0.04 eV at +2, −0.06 eV at +1, −0.05 eV at 0, 0.00 eV at −1 and −0.05 eV at −2. The results include those changes, while the structures, the relaxation that follows a capture and any other state's energy are the first cell's. Counting from the valence-band top, the first cell alone gave (+3/+1) at 0.42 eV; (+1/0) at 1.54 eV; (0/−1) at 1.56 eV.", "The level (+3/+1) takes more than one electron at once, but there the charge +2 lies 0.02 eV higher, so near that a negative U isn't shown.", "At a charge of +3, its nearest Ga (at first 2.37 Å away) moves about 0.5 Å outwards, and its 3 nearest Al (at first 2.37 Å away) move about 0.55 Å outwards. At a charge of +1, its nearest Ga (at first 2.37 Å away) moves about 0.05 Å outwards, and its 3 nearest Al (at first 2.37 Å away) move by under 0.05 Å on average. At a charge of 0, with one unpaired electron and 46% of the atoms' spin on one Ga and two Al, its nearest Ga (at first 2.37 Å away) moves about 0.25 Å inwards, and its 3 nearest Al (at first 2.37 Å away) move about 0.2 Å inwards. At a charge of −1, its nearest Ga (at first 2.37 Å away) moves about 0.35 Å inwards, and its 3 nearest Al (at first 2.37 Å away) move about 0.3 Å inwards.", "At a charge of −3 it or the atoms near it can rearrange, but the best such structure that was found misses being stable by 0.77 eV where it comes nearest: its nearest Ga (at first 2.37 Å away) moves about 0.55 Å inwards, and its 3 nearest Al (at first 2.37 Å away) move by 0.4 to 0.6 Å inwards.", "These energies put the crystal 3 meV per atom above its competing phases of other formulas, which is within the functional's error, so it is taken as level with them, which narrows the chemical potentials' range or fixes them.", "At a charge of 0 the defect can capture a hole from the valence-band top, which frees 1.55 eV. The atoms then move, by 4.7 amu^½ Å in mass-weighted distance, and give 0.57 eV to phonons, so the emission peaks at 0.98 eV. Of that relaxation, 0.05 eV is the correction for the cell's size, mostly for the ions' polarisation beyond it. The motion and its forces are only those within the cell. By the forces that set off that motion, the phonons' mean energy is 25 meV, and so the Huang–Rhys factor is 23. That makes the band 0.28 eV wide at half its height in the cold, and 0.42 eV at 300 K. The two states' parabolas cross 0.43 eV up, which is the classical barrier to capture without light. Any error in HSE06's gap passes into these energies. Stiff modes rule the phonons' mean energy, so the Huang–Rhys factor is a lower bound. In our tests in GaN, this method's emission peaks were 0.15 to 0.9 eV too low.", "The size correction reaches 2.1 eV in the first supercell, so the energy at a charge of −3 is less sure. The charge 0 is stable by only 0.04 eV, which is within this method's error, so it may not be stable at all."]}, "run_times": {"this_property": ["Our DFT code, r²SCAN single point (8 atoms, 54 k-points): 3 s on 4 vCPUs (AMD EPYC 9R45).", "Our DFT code, HSE06 single point with band energies (8 atoms, 54 k-points, bands at 1 k-point): 11 s on 16 vCPUs (AMD EPYC).", "Our DFT code, r²SCAN single point with band energies (8 atoms, 108 k-points, bands at 4 k-points): 4 s on 4 vCPUs (AMD EPYC).", "Our DFT code, r²SCAN DFPT Γ-point phonons, permittivity and Born charges with their ground state (8 atoms, 5×5×5 k-mesh, 5×5×5 k-mesh for the density and further k-points of its own for the field's response): 39 s on 4 vCPUs (Intel Xeon 6975P-C).", "pydefect, finite-size charge corrections, 29 runs: 1 to 3 s each on 4 vCPUs, summing to 62 s.", "Its runs, timed or not, include those on the perfect crystal, and any on an element, but not those behind its hull of competing phases."]}}